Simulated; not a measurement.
{"formula": "CsNi2F6", "space_group": "Fd-3m", "property": "magnetic moments under pressure", "method": {"name": "r²SCAN+U (U = 2.4 eV on Ni), from cells of slightly less and more volume with the shape and atoms relaxed, at 0 K", "program": "dft", "known_error": "In our tests of r²SCAN on three strongly magnetic metals, the net moment's fall with pressure was within 12% of the measured one in two of them, but three times too small in YFe₂, and in 29 crystals whose d ln m/d ln V was 1 or more, another meta-GGA found no magnetic order in half, and typically differed by a factor of two in the rest."}, "notes": ["The remaining notes are on the crystal's structure and ground state.", "r²SCAN+U can choose the wrong magnetic order, or give one to a crystal that really has none."], "caution": "The crystal's structure or ground state is in some doubt; see the notes after the results.", "values": {"log_moment_slope_with_log_volume": 0.3, "hydrostatic_bulk_modulus_GPa": 69.1}, "structure": {"origin_choice": 2, "cell": {"a": 10.156}, "sites": [["Cs", "8a", 0.125, 0.125, 0.125], ["Ni", "16d", 0.5, 0.5, 0.5], ["F", "48f", 0.4319, 0.125, 0.125]], "relaxed_in": "r²SCAN+U (U = 2.4 eV on Ni)", "starting_structure": "a calculated one from the Materials Project"}, "ground_state": {"method": "r²SCAN+U", "program": "dft", "energy_above_hull_meV_per_atom": 0, "magnetic_order": "ferromagnetic"}, "notes_on_the_results": {"notes": ["With 2% less and more volume (steps of 0.02 in ln V), and the shape and atoms relaxed, in the same magnetic order, the pressure changes by +1.44 and −1.32 GPa, which is a bulk modulus of 69.1 GPa.", "The integral of the spin density's size, which is 0.37 μB per atom, changes by −0.58% when squeezed and by +0.62% when stretched, so d ln m/d ln V is 0.30. The net moment doesn't change.", "The remaining notes are on the crystal's structure and ground state.", "The crystal's relaxation began in space group Imma with 18 atoms in the primitive cell, and ended within 0.03 Å of the higher symmetry of space group Fd-3m.", "The crystal comes out as a metal with its U, which suits insulators: a U favours moments, and an order of charges or orbitals that would open a gap can be missed."]}, "run_times": {"this_property": ["r²SCAN+U relaxation in a fixed cell, 6 runs (18 atoms, 7×7×7 k-mesh, spin-polarised): from 24 s (1 step) to 70 s (3 steps) on 16 vCPUs (AMD EPYC), summing to 5.1 min."]}}